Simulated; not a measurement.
{"formula": "MoSe2", "space_group": "P6_3/mmc", "property": "point defect", "of": {"defect": "W on Mo's site"}, "method": {"name": "r²SCAN+rVV10 supercell at one k-point, searched from several starting structures in PBEsol, corrected for its size, and set against HSE06's band edges, with the energies of the states that are stable or nearly so from a larger supercell of 114 atoms", "program": "VASP 6.6.1, with our DFT code for the band edges and the permittivity, and pydefect 0.10.1 for the correction", "known_error": "This sort of defect wasn't checked systematically, but donors' levels deeper than 0.1 eV were 0.4 eV from measured ones on average, and anion vacancies' 0.6 eV; formation energies were 0.5 eV off for Schottky and Frenkel pairs, nearly all in halides, and a like calculation of neutral oxygen vacancies was 0.8 eV off; those tests had no larger supercell."}, "notes": ["Charges from +2 to 0 were calculated, in a supercell of 54 atoms whose images lie 9.9 Å apart. There, at one mean-value k-point, away from Γ, VASP relaxed nine defect structures with PBEsol, and then, with r²SCAN+rVV10, the best at each charge that the defect held. A relaxation stops, often at its first step in the second functional, once it is predicted to gain under 4 meV more in the first or 8 meV in the second, and that gain is counted. One that runs out of steps may have up to 50 meV left. The size correction (after Kumagai and Oba) uses a static permittivity of 6.8 to 16.4 by axis.", "Only the nearest neighbours are listed, so longer bonds may be left out."], "caution": "Some of these results are doubtful; see the notes after them.", "structure": {"cell": {"a": 3.305, "c": 13.092}, "sites": [["Mo", "2c", "1/3", "2/3", 0.25], ["Se", "4f", "1/3", "2/3", 0.6234]], "relaxed_in": "r²SCAN+rVV10", "starting_structure": "a calculated one from the Materials Project"}, "values": {"host_band_gap_eV": 1.39, "stable_charges": [0], "further_charges_may_be_stable": true, "transition_levels": [], "formation_energy_with_fermi_level_at_valence_band_top_eV": {"0": 0.01}, "formation_energy_with_fermi_level_in_mid_gap_eV": 0.01, "growth_for_these_energies": {"favours_the_defect": "most", "chemical_potentials_from_elements_at_0_K_eV": {"W": -1.85, "Mo": -2.27}, "in_equilibrium_with": ["solid W₂MoSe₆ from our own calculations"]}}, "ground_state": {"method": "r²SCAN+rVV10", "program": "our DFT code", "energy_above_hull_meV_per_atom": 0, "magnetic_order": "none"}, "notes_on_the_results": {"notes": ["Aligned by the mean electrostatic potential, HSE06's valence-band top lies 0.22 eV below r²SCAN+rVV10's, and its conduction-band bottom 0.20 eV above r²SCAN+rVV10's, whose gap is 0.98 eV with the supercell's settings. Unless it is said below, a deep level stays put while those edges move, so its depth changes by that edge's shift.", "With r²SCAN+rVV10, VASP also relaxed the states that are stable or nearly so in a larger supercell, of 114 atoms whose images lie 14.4 Å apart, and corrected them likewise. That changed their energies by −0.01 eV at 0. The results include those changes, while the structures and any other state's energy are the first cell's. Counting from the valence-band top, the first cell alone gave no level in the gap.", "The defect is neutral at every Fermi level, with no level in the gap.", "At a charge of 0, it has 6 Se at 2.53 Å, where Mo had 6 Se at 2.53 Å.", "Where W has a partly filled d or f shell, its levels are less sure, since r²SCAN misplaces such a shell. No run was made at a negative charge, since the search stops where PBEsol shows no level of the defect's own for more electrons, so such a state isn't ruled out.", "The remaining notes are on the crystal's structure and ground state.", "At its size, the gap in r²SCAN+rVV10 is typically 20 to 40% too narrow, by our tests, and can be under half the real one."]}, "run_times": {"this_property": ["Our DFT code, r²SCAN single point, 2 runs (6 atoms): 9 s (98 k-points) and 13 s (363 k-points) on 4 vCPUs (Intel Xeon).", "Our DFT code, r²SCAN single point with band energies, 3 runs (6 atoms): from 6 s (243 k-points, bands at 4 k-points) to 12 s (98 k-points, bands at 18 k-points) on 4 vCPUs, summing to 26 s.", "Our DFT code, HSE06 single point with band energies (6 atoms, 128 k-points, bands at 3 k-points): 28 s on 16 vCPUs (AMD EPYC).", "Our DFT code, r²SCAN DFPT Γ-point phonons, permittivity and Born charges with their ground state (6 atoms, 300 k-points, 300-point k-mesh for the density and further k-points of its own for the field's response): 25 s on 16 vCPUs (AMD EPYC).", "pydefect, finite-size charge corrections, 3 runs: 2 s each on 4 vCPUs (AMD EPYC), summing to 6 s.", "Its runs, timed or not, include those on the perfect crystal, and any on an element, but not those behind its hull of competing phases."]}}